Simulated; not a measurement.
{"formula": "Cu3Ag", "space_group": "R-3m", "property": "relaxed structure and formation energy", "method": {"name": "r²SCAN", "program": "dft", "known_error": "On alloys and other crystals with few anions or none in our tests, it missed measured formation enthalpies by 0.05 eV per atom and volumes by 1.5% on average. Its competing phases and elements may have used any of our builds. Put on one zero, their energies agreed within 0.13 meV per atom in nine of ten, but about one magnetic run in fifty ended in another state."}, "notes": ["A learned potential took the relaxation's first steps, and DFT finished it. No distortion of lower symmetry was looked for, except any that an order of spins or orbitals brings, so the crystal may be unstable against one.", "The hull is built from a list of measured and predicted phases of these elements, in the same method. Most of those were relaxed by a learned potential and then loosely by DFT, which in a few left the potential's cell as it was.", "In our tests the cohesive energies of 22 transition metals missed by 0.4 eV per atom on average, and a compound carries its elements' errors in proportion.", "The states at the Fermi level are averaged over about 0.1 eV.", "A label such as Cu1 counts that element's sites, in the structure's order.", "The formation energy is relative to fcc Cu and fcc Ag."], "structure": {"cell": {"a": 2.669, "c": 25.432}, "sites": [["Cu", "3a", 0, 0, 0], ["Cu", "6c", 0, 0, 0.2557], ["Ag", "3b", 0, 0, 0.5]], "relaxed_in": "r²SCAN", "before_relaxation": {"source": "a calculated one from the Open Quantum Materials Database", "space_group": "R-3m", "cell": {"a": 2.696, "c": 25.918}, "sites": [["Cu", "3a", 0, 0, 0], ["Cu", "6c", 0, 0, 0.2553], ["Ag", "3b", 0, 0, 0.5]]}}, "values": {"formation_energy_eV_per_atom": 0.114, "energy_above_hull_meV_per_atom": 114, "cohesive_energy_eV_per_atom": 3.52, "band_gap_eV": 0.0, "states_at_fermi_level_per_eV_per_atom": 0.28, "unenhanced_sommerfeld_coefficient_mJ_per_K2_per_mol_of_atoms": 0.65, "density_g_per_cm3": 9.47, "volume_Å3_per_atom": 13.08, "magnetic_order": "none", "dimensions_of_bonding": 3, "is_polar": false, "nearest_neighbours_Å": {"Cu–Cu": 2.5, "Ag–Ag": 2.67}, "neighbours": {"Cu1": "12 Cu (6 at 2.50 and 6 at 2.67 Å) [cuboctahedron]", "Cu2": "9 Cu (3 at 2.50 and 6 at 2.67 Å) and 3 Ag at 2.74 Å [cuboctahedron]", "Ag": "6 Ag at 2.67 Å and 6 Cu at 2.74 Å [cuboctahedron]"}, "lowest_mixture_of_other_formulas": [{"formula": "Cu", "share_of_atoms": 0.75}, {"formula": "Ag", "share_of_atoms": 0.25}], "energy_above_that_mixture_meV_per_atom": 114}, "notes_on_the_results": {"notes": ["Another structure of this formula, one from OQMD in space group P4/nmm, lies 57 meV per atom below the crystal. That structure has a formation energy of 0.058 eV per atom and 12.9 Å³ per atom, and is listed with 8 atoms in its primitive cell. On its own mesh of k-points, that structure's gap is zero in r²SCAN.", "No lower state came from starting with parallel spins."]}, "run_times": {"relaxation_and_ground_state": ["The learned potential PET-MAD, first guess at the structure, which DFT may not use (4 atoms): 10 s on 4 vCPUs (AMD EPYC).", "r²SCAN single point, 4 runs (4 atoms): from 4 s (196 k-points, spin-polarised) to 12 s (675 k-points, spin-polarised, light settings) on 4 vCPUs (Intel Xeon), summing to 32 s.", "r²SCAN relaxation (4 atoms, 784 k-points, 5 steps): 9 s on 4 vCPUs (Intel Xeon).", "r²SCAN relaxation (4 atoms, 4,563 k-points, 5 steps): 15 s on 16 vCPUs (Intel Xeon).", "r²SCAN single point with band energies (4 atoms, 1,024 k-points, bands at 438 k-points): 9 s on 4 vCPUs (Intel Xeon).", "Together these used 8.0 vCPU-minutes."]}}